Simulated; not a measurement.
{"step": "MoO2I2* → MoO2I* + I*", "covered_by": "Al*, 16 in the cell, or 14.3 a nm²", "face": "Mo(110)", "about": "Part of a network of reactions for the thermal atomic layer deposition of Mo on itself. The slab was cut from the crystal at rev-vdW-DF2's lattice (a = 3.149 Å), and is 6.7 Å thick, with its lowest 50% of atoms held. In rev-vdW-DF2's tests of this slab with Cl, CO and an adatom, a finer k-mesh than the energies' moved an energy of adsorption by up to 0.03 eV (1.5%), a wider cell (where the site was the same) by 0.02 eV (0.8%), and more held layers by 0.02 eV (0.9%), where the percentages are of those energies' mean size. ", "method": "Plane-wave PAW DFT in our DFT code. rev-vdW-DF2 made the structures and vibrations, from starts that learned potentials proposed, and r²SCAN+rVV10, optB88-vdW and RPBE are single points on those structures. optB88-vdW is close kin to rev-vdW-DF2, so their agreement shows little. RPBE has no dispersion, so it binds large fragments too weakly, to the slab and to each other. A star marks what is adsorbed. Energies are electronic, with no zero-point energy unless they say so. PET-MAD ran with D3 dispersion. The slab is Mo64, with its lowest 32 atoms held, in a cell of 1.12 nm² by 25 Å, with a dipole correction. Its k-mesh is 2×2 shifted for structures and 3×3 for energies, which are extrapolated from a Gaussian smearing of 0.2 eV. Each energy had a search for lower electronic states. rev-vdW-DF2's also tested for a magnet, and the other methods have spin only where it found one. In a bond or a structure the slab's atoms are marked (s) and the layer's (l), and z is from the slab's highest atom under the layer alone. Atoms count as bonded within 1.22 times the sum of their covalent radii plus 0.1 Å, and hollows of different stacking aren't told apart. Wavenumbers are with the slab held still, so by the reduced mass the stretch of a bond to one of its atoms is too low, by up to about half where that atom is much the lighter. The layer is held still too, so the stretch of a heavy atom's bond to one of its light atoms can be several times too low. The layer serves as the surface. Its atoms stay near their places in the lowest arrangement found in which all touch the slab, and none of the slab's moves by over about 1.8 Å. Each energy is taken against that layer alone. Whatever the equation names is added to the whole layer. Whether such a layer would form, or last at a process's temperature, isn't tested here. Each reactant and product is at its lowest found, in a cell of its own with the whole layer.", "the_layer_alone_in_rev-vdW-DF2": {"copies_by_their_bonds": {"Al to 3 Mo": 16}, "contacts_of_bonding_length_between_copies": {"Al–Al": 48}}, "search": "The learned potential PET-MAD began 18 scans and 40 guesses with the bonds half made, and refined the lowest. DFT tried 3 of its lowest paths, and a lower one may exist. Moves between sites are taken to be faster than the step.", "known_errors": ["Against 15 barriers of small molecules on Ru, Rh, Ir and NiAl, derived from measurements (three are those of functionals that match molecular beams, one of them RPBE), the mean absolute error was 0.41 eV (46% of the mean size) in rev-vdW-DF2, 0.50 (55%) in r²SCAN+rVV10, 0.35 (39%) in optB88-vdW and 0.16 (18%) in RPBE. On average rev-vdW-DF2 put the 7 from the gas 0.56 eV (77%) too low, the 5 splittings on the surface 0.29 eV (31%) too low and the 3 recombinations 0.28 eV (22%) too high. In rev-vdW-DF2, 29 differences between them of over 0.2 eV (0.87 on average) were 58% off, and 86% had the right sign. So rev-vdW-DF2 missed our pass mark (0.2 eV and 25%, with differences under 50% off and 85% right in sign). RPBE met it. Trends between faces are barely tested. No measured case had a halogen, a precursor or a large ligand, or was on Mo or a silicide.", "In all 26 whole reactions that were checked against tabulated enthalpies (of metal halides, carbonyls and RuO₄), all four methods put the way from the gaseous precursor to the film too far uphill, by a mean 1.6 to 1.9 eV a molecule (47% to 57% of the mean size). Their spread doesn't show this error, and how it's shared among the steps is unknown.", "That check is of clean faces. Among spectators only two values were checked, water's binding among O on Ru and CO's barrier to burning among O on Rh (with 0.44 of a layer, against the measured 0.5), and the mean absolute error was 0.18 eV (20% of the mean size) in rev-vdW-DF2, 0.33 (37%) in r²SCAN+rVV10, 0.18 (21%) in optB88-vdW and 0.27 (30%) in RPBE. These are too few for a pass.", "A lower arrangement may exist. A fragment that is no step's reactant has seldom had such a start.", "Of 161 random states and tops on covered faces, a search twice as long from another seed found one lower by over 0.1 eV for 29 (18%), by 1.12 eV at most, and only a higher one for 25. It found one for 1 of the 2 that had none.", "In 14 random cases with no spin in the narrower cells, VASP's r²SCAN+rVV10 gave the saddles' heights over their two ends within 0.008 eV of this program's on average (1.0% of their mean size), and 0.04 eV at worst."], "outcome": "The top is a saddle that was converged on DFT's forces, with a negative curvature along its mode. DFT relaxations from its two sides gave the structures before and after it. Those could stop at 0.05 eV/Å, so either may be a shelf and no true minimum.", "top_above_the_reactants_eV": {"covered": {"rev-vdW-DF2": 0.39, "r²SCAN+rVV10": 0.51, "optB88-vdW": 0.38, "RPBE": 0.25, "range": "0.26 eV, 68% of their mean size (0.13 eV without RPBE)"}, "clean": {"rev-vdW-DF2": 0.35, "r²SCAN+rVV10": 0.39, "optB88-vdW": 0.29, "RPBE": 0.33}}, "top_above_the_free_molecule_eV": {"covered": {"rev-vdW-DF2": -3.75, "r²SCAN+rVV10": -4.5, "optB88-vdW": -3.95, "RPBE": -2.12, "range": "2.38 eV, 66% of their mean size (0.75 eV without RPBE)", "signs": "agree"}, "clean": {"rev-vdW-DF2": -5.93, "r²SCAN+rVV10": -6.62, "optB88-vdW": -5.85, "RPBE": -3.69}}, "rise_of_the_top_from_the_clean_face_eV": {"rev-vdW-DF2": 2.18, "r²SCAN+rVV10": 2.12, "optB88-vdW": 1.9, "RPBE": 1.57, "range": "0.61 eV, 31% of their mean size (0.28 eV without RPBE)", "signs": "agree"}, "rates": {"about": "By transition-state theory, at kT/h over the highest in free energy of the top and the two sides, with no tunnelling, diffusion or count of equivalent paths. Where two fragments meet, a constant is per site, and is to be multiplied by both coverages. The adsorbate's atoms vibrate harmonically on a rigid slab, with imaginary modes and those under 50 cm⁻¹ raised to that, which understates the entropy of what is loosely bound. They leave out the layer's own vibrations and the entropy of its arrangements. The products apart have no energy here, so no rise to them is counted.", "°C": [200, 300, 400], "forward": {"rev-vdW-DF2_zero_point_change_to_the_top_eV": 0.01, "rev-vdW-DF2_prefactor_over_the_top_at_300_°C_per_s": "1.0e+12", "log10_rate_constant_per_s": {"rev-vdW-DF2": [7.8, 8.5, 9.0], "r²SCAN+rVV10": [6.6, 7.5, 8.2], "optB88-vdW": [7.9, 8.6, 9.1], "RPBE": [9.3, 9.7, 10.1], "range": [2.7, 2.2, 1.9], "range_without_RPBE": [1.3, 1.1, 0.9]}}, "from_the_gas": {"about": "Of an ideal gas that is trapped at every collision, and then either leaves or takes this step, on 15 sites a nm².", "collisions_per_site_and_s_at_10_Pa": [4100.0, 3800.0, 3500.0], "log10_chance_per_collision": {"rev-vdW-DF2": [0.0, 0.0, 0.0], "r²SCAN+rVV10": [0.0, 0.0, 0.0], "optB88-vdW": [0.0, 0.0, 0.0], "RPBE": [0.0, 0.0, 0.0], "range": [0.0, 0.0, 0.0], "range_without_RPBE": [0.0, 0.0, 0.0]}}}, "in_rev-vdW-DF2": {"apart": {"MoO2I2*": "Mo to 3 Al; I to 2 Al; I to 1 Al; O to 3 Al; O to 2 Al"}, "along_the_path": {"before": {"eV_against_the_top_on_the_structures_mesh": -0.3, "parting_Mo1–I3_Å": 2.87, "bonded": "Mo to 3 Al; I to 2 Al; O to 2 Al (×2)"}, "top": {"eV_against_the_top_on_the_structures_mesh": 0.0, "parting_Mo1–I3_Å": 5.03, "bonded": "Mo to 3 Al; I to 3 Al; O to 2 Al (×2)"}, "after": {"eV_against_the_top_on_the_structures_mesh": -0.1, "parting_Mo1–I3_Å": 5.96, "bonded": "Mo to 3 Al; I to 2 Al; O to 2 Al (×2)"}}, "at_the_top": {"bonds_to_the_slab_Å": {"Mo1–Al(l)": [2.54, 2.57, 2.73], "I3–Al(l)": [2.77, 3.08, 3.13], "O4–Al(l)": [1.83, 1.87], "O5–Al(l)": [1.82, 1.86]}, "own_bonds_Å": {"Mo1–I2": 2.61, "Mo1–O4": 2.08, "Mo1–O5": 2.06}, "bader_charge_e": -3.97, "bader_charges_e": {"Mo1": 0.17, "I2": -0.41, "I3": -0.63, "O4": -1.56, "O5": -1.54}, "work_function_eV": {"the_layer_alone": 4.59, "with_it": 4.7}, "moment_of_the_cell_μB": 1.21, "wavenumbers_cm-1": "22i 18 22 31 84 100 130 156 248 298 372 406 434 492 579", "structure_Å": "Mo1 0.00 0.00 4.13; I2 0.08 1.77 6.04; I3 4.28 2.61 4.60; O4 -1.37 -1.46 3.56; O5 1.21 -1.56 3.54; Al(l) -1.34 0.85 2.15; Al(l) 1.35 0.98 2.17; Al(l) -0.14 -2.09 2.37; Al(l) 4.13 0.72 2.16; Al(l) 3.24 3.43 2.17; Al(l) 6.07 3.38 2.15; Al(l) -2.82 -1.67 2.40; Al(l) 2.58 -1.60 2.33"}}, "doubts": ["Some of these results are doubtful; see the notes after them."], "notes_on_the_results": {"doubts": ["On PET-MAD 35 of 112 starts of MoO2I2* broke up, so it may split as it lands. Its state is only the lowest that stayed whole.", "On PET-MAD 109 of 112 starts of MoO2I2* on the clean face broke up, so it may split as it lands. Its state is only the lowest that stayed whole."]}, "run_times": ["a search for a fragment's layers with the learned potential PET-MAD (82 atoms): 610 s on 16 vCPUs (AMD EPYC).", "anneals by molecular dynamics, and relaxations with a learned potential, and not DFT (80 atoms): 119 s on one shared H100.", "relaxations with a learned potential, and not DFT (80 atoms): 1 s on one shared H100.", "rev-vdW-DF2 relaxation of a slab in our DFT code, 3 runs (80 atoms): 33 to 84 s each on 16 vCPUs (AMD EPYC, Intel Xeon).", "rev-vdW-DF2 single point on a slab in our DFT code, with a search for lower electronic states, 4 runs (80 to 85 atoms): 21 to 419 s each on 16 vCPUs (AMD EPYC, Intel Xeon).", "a search for a fragment's poses with the learned potential PET-MAD (85 atoms): 959 s on 16 vCPUs (Intel Xeon).", "a search for a step's saddles with the learned potential PET-MAD (85 atoms): 756 s on 16 vCPUs (AMD EPYC).", "rev-vdW-DF2 search for a saddle and its ends in our DFT code, with the learned potential PET-MAD choosing the steps (85 atoms): 4,607 s on 16 vCPUs (AMD EPYC).", "r²SCAN+rVV10 single point on a slab in our DFT code, with a search for lower electronic states, 2 runs (80 to 85 atoms): 193 to 410 s each on 16 vCPUs (AMD EPYC).", "optB88-vdW single point on a slab in our DFT code, with a search for lower electronic states, 2 runs (80 to 85 atoms): 53 to 265 s each on 16 vCPUs (AMD EPYC).", "RPBE single point on a slab in our DFT code, with a search for lower electronic states, 2 runs (80 to 85 atoms): 50 to 204 s each on 16 vCPUs (AMD EPYC).", "rev-vdW-DF2 force constants of an adsorbate by finite differences in our DFT code (85 atoms): 837 s on 16 vCPUs (AMD EPYC)."]}